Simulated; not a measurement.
{"formula": "AgZn8Ga5", "space_group": "I-4", "property": "plasma frequency and Fermi velocity", "method": {"name": "r²SCAN", "program": "The DFT code and BoltzTraP2 26.3.1", "known_error": "In our tests on 28 metals, its plasma frequencies missed the measured ones by 13% in the median and were mostly too high, most of all in the magnets Fe and FeSn, at 1.7 and 2.6 times the measured."}, "notes": ["BoltzTraP2 interpolated the bands from 910 irreducible k-points. The sums over the Fermi surface are at 300 K, without spin–orbit coupling. The plasma frequency is Drude's, unscreened. All electrons are taken to have one mean free path λ, which isn't calculated. Correlations that make electrons heavier are left out."], "caution": "The crystal's structure or ground state is in some doubt; see the notes after the results.", "values": {"plasma_frequency_eV": 4.36, "rms_fermi_velocity_1e5_m_per_s": 6.72, "resistivity_times_mean_free_path_1e-16_ohm_m2": 19.0, "lowest_plasma_frequency_eV": 4.24, "highest_plasma_frequency_eV": 4.42, "resistivity_times_mean_free_path_along_best_axis_1e-16_ohm_m2": 19.0, "resistivity_times_mean_free_path_along_worst_axis_1e-16_ohm_m2": 19.0}, "structure": {"cell": {"a": 7.335, "c": 8.799}, "sites": [["Ag", "2a", 0, 0, 0], ["Zn", "8g", 0.0512, 0.3136, 0.8421], ["Zn", "8g", 0.0992, 0.1384, 0.3352], ["Ga", "2c", 0, 0.5, 0.25], ["Ga", "8g", 0.2701, 0.2054, 0.589]], "relaxed_in": "r²SCAN", "starting_structure": "a calculated one from the Alexandria database"}, "ground_state": {"method": "r²SCAN", "program": "dft", "energy_above_hull_meV_per_atom": 92, "magnetic_order": "none"}, "notes_on_the_results": {"notes": ["The plasma frequency is 4.42 eV in the ab plane and 4.24 along c, with a root mean square of 4.36. On their own k-mesh, these sums have 0.27 states per eV and atom at the Fermi level.", "The remaining notes are on the crystal's structure and ground state.", "The crystal's relaxation moved far from the starting structure."]}, "run_times": {"this_property": ["r²SCAN single point with band energies, 7 runs (14 atoms, 192 k-points): from 9 s (bands at 48 k-points) to 88 s (bands at 910 k-points) on 16 vCPUs, summing to 4.5 min.", "BoltzTraP2, band interpolation and Boltzmann transport, 4 runs (14 atoms): from 9 s (5 bands, 48 irreducible k-points) to 12 s (7 bands, 144 irreducible k-points) on 4 vCPUs (Intel Xeon), summing to 43 s.", "Together these used 75 vCPU-minutes."]}}